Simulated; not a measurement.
{"formula": "Ba2SrBiO6", "space_group": "R-3", "property": "band gap", "method": {"name": "HSE06, without phonons or spin–orbit coupling", "program": "dft", "known_error": "We have no test on such magnets, and in our tests on 44 magnetic insulators of 3d metals HSE06 missed the measured gap by 0.7 eV on average."}, "notes": ["The least direct gap is taken within one spin.", "HSE06's band edges were sought on its k-mesh, at points where the ground state's bands lie at or near their edges, and where its own levels pointed to a narrower gap. So a place that symmetry doesn't fix is usually taken from those bands, and is only rough.", "HSE06 with spin–orbit coupling isn't set up here for magnets.", "Spin–orbit coupling, which is left out, may change this gap.", "Coordinates of k are in the reciprocal axes of the conventional cell.", "The remaining notes are on the crystal's structure and ground state.", "r²SCAN can give a metal moments that are too large, or that the real one lacks, and can choose the wrong order."], "caution": "The crystal's structure or ground state is in some doubt; see the notes after the results.", "structure": {"cell": {"a": 6.323, "c": 14.965}, "sites": [["Ba", "6c", 0, 0, 0.2556], ["Sr", "3a", 0, 0, 0], ["Bi", "3b", 0, 0, 0.5], ["O", "18f", 0.0326, 0.44, 0.2472]], "relaxed_in": "r²SCAN", "starting_structure": "a calculated one from the Alexandria database"}, "values": {"band_gap_eV": 0.41, "gap_type": "indirect, but nearly direct", "valence_top_at": "near k = (0.69, −0.44, 0.32)", "conduction_bottom_at": "near k = (0.37, −0.16, 1.32)", "least_direct_gap_eV": 0.43, "least_direct_gap_at": "near k = (0.47, −0.21, 1.32)", "band_gap_with_spin_orbit_eV": null, "sizes_of_the_largest_moments_within_atomic_spheres_μB": {"O": 0.17}}, "ground_state": {"method": "r²SCAN", "program": "dft", "energy_above_hull_meV_per_atom": 67, "band_gap_eV": 0.0, "band_gap_with_spin_orbit_eV": 0.0, "magnetic_order": "ferromagnetic"}, "notes_on_the_results": {"notes": ["At their nearest, the two edges' k-points lie 0.19 Å⁻¹ apart.", "Both edges belong to the minority spin.", "The remaining notes are on the crystal's structure and ground state.", "The crystal's carriers and moments are those of holes in its anions' p bands. A functional without exact exchange spreads such holes too far, and so can a hybrid on the same symmetric structure. A real crystal would probably trap them, on single anions or in bonds between two, and not be a magnetic metal."]}, "run_times": {"this_property": ["HSE06 single point with band energies, 4 runs (10 atoms, 98 k-points, spin-polarised): from 42 s (bands at 8 k-points) to 63 s (bands at 18 k-points) on 16 vCPUs (AMD EPYC), summing to 3.5 min."]}}